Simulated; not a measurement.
{"formula": "Mn3Ta2O8", "space_group": "I4_1/a", "property": "a calculation that gave no result", "of": "relaxed structure and ground state", "method": {"name": "r²SCAN", "program": "ABINIT 10.8.3", "in_general": "The crystal is relaxed with density functional theory in ABINIT, a plane-wave PAW code, using r²SCAN, a meta-GGA functional, with spin. DFT starts from a learned potential's guess (PET-MAD or PET-OMat) where that lies near the starting structure, and from the starting structure too where the guess goes far. A few collinear magnetic orders are tried wherever a moment survives, and the relaxation keeps the starting symmetry unless such an order lowers it. All this is at 0 K, for perfectly ordered crystals, without zero-point energy, spin–orbit coupling, a Hubbard U or long-range dispersion forces. ABINIT's PAW files are the JTH set, which was made with PBE."}, "notes": ["Its times may leave out other runs that it had begun."], "structure": {"relaxed_in": null, "starting_structure": "a measured one from the Crystallography Open Database", "before_relaxation": {"space_group": "I4_1/a", "origin_choice": 2, "cell": {"a": 11.213, "c": 9.772}, "sites": [["Mn", "4a", 0, 0.25, 0.125], ["Mn", "4b", 0, 0.25, 0.625], ["Mn", "16f", 0.1206, 0.0479, 0.4031], ["Ta", "16f", 0.0776, 0.0562, 0.8703], ["O", "16f", 0.0371, 0.3971, 0.0187], ["O", "16f", 0.0491, 0.379, 0.4598], ["O", "16f", 0.0589, 0.4478, 0.7507], ["O", "16f", 0.1828, 0.4632, 0.2421]]}}, "notes_on_the_results": {"notes": ["It was stopped before it finished."]}, "run_times": {"this_calculation": ["The learned potential PET-OMat, first guess at the structure, which DFT may not use (52 atoms): 11 s on 4 vCPUs (Intel Xeon).", "ABINIT, r²SCAN single point (52 atoms, 2×2×2 k-mesh, spin-polarised, light settings): 7.6 h on 16 vCPUs (Intel Xeon).", "The learned potential PET-OMat, finite-difference Hessian to precondition DFT's relaxation (52 atoms): 13 s on 4 vCPUs (Intel Xeon).", "ABINIT, r²SCAN relaxation, unfinished (52 atoms, 2×2×2 k-mesh, spin-polarised): 8.0 h on 16 vCPUs (AMD EPYC).", "Together these used 250 vCPU-hours."]}}